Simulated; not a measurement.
{"formula": "Y6Ni2Ir", "space_group": "Immm", "property": "plasma frequency and Fermi velocity", "method": {"name": "r²SCAN", "program": "The DFT code and BoltzTraP2 26.3.1", "known_error": "In our tests on 28 metals, its plasma frequencies missed the measured ones by 13% in the median and were mostly too high, most of all in the magnets Fe and FeSn, at 1.7 and 2.6 times the measured."}, "notes": ["BoltzTraP2 interpolated the bands from 1530 irreducible k-points. The sums over the Fermi surface are at 300 K, without spin–orbit coupling. The plasma frequency is Drude's, unscreened. All electrons are taken to have one mean free path λ, which isn't calculated. Correlations that make electrons heavier are left out."], "values": {"plasma_frequency_eV": 1.66, "rms_fermi_velocity_1e5_m_per_s": 1.81, "resistivity_times_mean_free_path_1e-16_ohm_m2": 35.6, "lowest_plasma_frequency_eV": 1.42, "highest_plasma_frequency_eV": 1.86, "resistivity_times_mean_free_path_along_best_axis_1e-16_ohm_m2": 31.2, "resistivity_times_mean_free_path_along_worst_axis_1e-16_ohm_m2": 46.1}, "structure": {"cell": {"a": 9.405, "b": 9.566, "c": 9.477}, "sites": [["Y", "8l", 0, 0.3179, 0.2587], ["Y", "8m", 0.19, 0, 0.1695], ["Y", "8n", 0.2613, 0.3267, 0], ["Ni", "4g", 0, 0.1638, 0], ["Ni", "4i", 0, 0, 0.3832], ["Ir", "2b", 0, 0.5, 0.5], ["Ir", "2d", 0.5, 0, 0.5]], "relaxed_in": "r²SCAN", "starting_structure": "a calculated one from the Alexandria database"}, "ground_state": {"method": "r²SCAN", "program": "dft", "energy_above_hull_meV_per_atom": 45, "magnetic_order": "none"}, "notes_on_the_results": {"notes": ["The plasma frequency is 1.86 eV along c, 1.67 along a and 1.42 along b, with a root mean square of 1.66. On their own k-mesh, these sums have 0.76 states per eV and atom at the Fermi level.", "The resistivity times λ is 31.2 × 10⁻¹⁶ Ω m² along c, 32.8 along a and 46.1 along b, with a harmonic mean of 35.6."]}, "run_times": {"this_property": ["r²SCAN single point with band energies, 10 runs (18 atoms, 108 k-points): from 12 s (bands at 38 k-points) to 2.0 min (bands at 765 k-points) on 16 vCPUs (Intel Xeon), summing to 9.5 min.", "BoltzTraP2, band interpolation and Boltzmann transport, 5 runs (18 atoms): from 3 s (10 bands, 38 irreducible k-points) to 15 s (11 bands, 1,530 irreducible k-points) on 4 vCPUs (Intel Xeon), summing to 28 s.", "Together these used 2.6 vCPU-hours."]}}